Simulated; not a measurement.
{"formula": "Sc3Pd2Zn", "space_group": "P4/mmm", "property": "optical response and colour of a metal", "method": {"name": "r²SCAN", "program": "dft", "known_error": "In our tests on 21 metals, its reflectance near 633 nm missed the measured one by 4 percentage points in the median, but by 19 to 28 in copper, TiN and AuAl₂, and in an earlier test by 38 in VN."}, "notes": ["The spectrum is that of independent particles, without local fields or spin–orbit coupling. The free electrons' damping isn't calculated, but taken as 0.1 eV. The transitions between bands are smeared by 0.1 eV, and their lifetimes, which would smooth peaks and dips, are left out.", "A reflectance is a flat surface's at normal incidence, and the colour is that of its mirror reflection in daylight. They and ε are means over polarisations. The film is free-standing and has that mean ε, and the sunlight is AM1.5G. The sphere is far smaller than the wavelength, and a value for a range is a mean over photon energy.", "The lowest plasmon is taken as the first energy at which ε₁ rises through zero with an ε₂ under 2, or under 5 if that zero is sharp. The strongest peak of energy loss can lie far higher. Over 8 eV ε₁ often grazes zero, so the plasmon can be many eV wide, and another zero could have counted. Its energy hasn't been tested against measurement."], "structure": {"cell": {"a": 3.321, "c": 9.809}, "sites": [["Sc", "1a", 0, 0, 0], ["Sc", "2g", 0, 0, 0.3301], ["Pd", "2h", 0.5, 0.5, 0.1655], ["Zn", "1d", 0.5, 0.5, 0.5]], "relaxed_in": "r²SCAN", "starting_structure": "a calculated one from the Open Quantum Materials Database"}, "values": {"unscreened_plasma_energy_of_free_electrons_eV": 4.9, "least_unscreened_plasma_energy_over_polarisations_eV": 3.41, "polarisation_of_plasmon_and_onset": "across c", "lowest_plasmon_eV": 12.17, "interband_onset_eV": null, "reflectance_percent": {"450 nm": 32, "550 nm": 42, "633 nm": 57, "650 nm": 59}, "permittivity_at_633_nm": {"ε1": -5.6, "ε2": 8.4}, "interband_ε2": {"0.5 eV": 60, "0.75 eV": 45, "1 eV": 25, "1.25 eV": 15, "1.5 eV": 13, "2 eV": 7.7, "3 eV": 6.9, "5 eV": 13}, "plasmonic_quality_−ε1/ε2_at_633_nm": 0.67, "colour_CIELAB": {"L*": 72, "a*": 9, "b*": 16, "C*": 18}, "sunlight_absorbed_by_an_opaque_piece_percent": 40, "daylight_through_a_10_nm_film_percent": 51, "width_of_hyperbolic_range_eV": 0.0, "absorption_of_a_small_sphere_in_water_um2_per_um3": {"400 to 700 nm": 28, "700 to 1350 nm": 6.8}, "mean_interband_ε2_from_800_to_2500_nm": 30}, "ground_state": {"method": "r²SCAN", "program": "dft", "energy_above_hull_meV_per_atom": 0, "magnetic_order": "none"}, "notes_on_the_results": {"notes": ["The free electrons' plasma energy is 4.90 eV (5.5 across c and 3.4 along c). The plasmon is given for light polarised across c, where the crystal conducts best. That polarisation's ε₁ first rises through zero at 2.43 eV, but with an ε₂ of 6.4 that is too damped to count as a plasmon. The lowest zero that is sharp, or has little loss, is the plasmon at 12.17 eV.", "Up to 8 eV, the mean ε₂ of the transitions between bands has a local peak of 13 at 5.1 eV. For light polarised across c, the ε₂ of the transitions between bands is already over 1 at 0.3 eV, the lowest energy that is looked at, so no onset is given. A clear window, in which it stays under 1 just above the plasmon, is looked for only where the plasmon lies under 5 eV.", "At 633 nm, depending on the polarisation, it reflects 55% across c and 62% along c, a contrast of 7 points.", "Between 0.5 and 5 eV, a small sphere of it in water absorbs with its most prominent peak at 2.21 eV, where its cross-section for each volume is 34 μm² per μm³ and ε is −3.2 + 6.6i for the polarisation that absorbs most. The sphere's plasmon needs ε₁ near −3.5 and a small ε₂.", "From 0.41 eV to 0.53 eV, ε₁ is negative for one polarisation and positive for another, and that is the widest of several such stretches. But to count as hyperbolic it has to be larger in size than ε₂ in both, and no such range is 0.05 eV wide. Within that stretch it comes nearest at 0.47 eV, where ε is −124 + 62i across c and 8.8 + 119i along c."]}, "run_times": {"this_property": ["r²SCAN single point with independent-particle optics (6 atoms, 588 k-points, 147-point k-mesh for the optics, 102 bands, k·p interpolation between the k-points): 42 s on 4 vCPUs (AMD EPYC)."]}}